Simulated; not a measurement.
{"formula": "Pd3Au2", "space_group": "P2_1/m", "property": "plasma frequency and Fermi velocity", "method": {"name": "r²SCAN", "program": "The DFT code and BoltzTraP2 26.3.1", "known_error": "In our tests on 28 metals, its plasma frequencies missed the measured ones by 13% in the median and were mostly too high, most of all in the magnets Fe and FeSn, at 1.7 and 2.6 times the measured."}, "notes": ["BoltzTraP2 interpolated the bands from 15156 irreducible k-points. The sums over the Fermi surface are at 300 K, without spin–orbit coupling. The plasma frequency is Drude's, unscreened. All electrons are taken to have one mean free path λ, which isn't calculated. Correlations that make electrons heavier are left out.", "These are the figures of the magnetic order that is given, and can change much with that order."], "caution": "The crystal's structure or ground state is in some doubt; see the notes after the results.", "values": {"plasma_frequency_eV": 3.68, "rms_fermi_velocity_1e5_m_per_s": 2.69, "resistivity_times_mean_free_path_1e-16_ohm_m2": 13.6, "lowest_plasma_frequency_eV": 3.38, "highest_plasma_frequency_eV": 4.09, "resistivity_times_mean_free_path_along_best_axis_1e-16_ohm_m2": 12.5, "resistivity_times_mean_free_path_along_worst_axis_1e-16_ohm_m2": 15.8, "spin_polarisation_of_current_percent": 28}, "structure": {"cell": {"a": 4.858, "b": 4.688, "c": 7.427, "beta": 108.9}, "sites": [["Pd", "2e", 0.066, 0.25, 0.2987], ["Pd", "2e", 0.2676, 0.25, 0.7011], ["Pd", "2e", 0.8719, 0.25, 0.9024], ["Au", "2e", 0.4663, 0.25, 0.1013], ["Au", "2e", 0.6738, 0.25, 0.5047]], "relaxed_in": "r²SCAN", "starting_structure": "a calculated one from the Alexandria database"}, "ground_state": {"method": "r²SCAN", "program": "dft", "energy_above_hull_meV_per_atom": 34, "magnetic_order": "ferromagnetic", "kind_of_order_is_decided_in_this_method": false}, "notes_on_the_results": {"notes": ["The plasma frequency is 4.09 eV at 3° from a, 3.54 along b and 3.38 at 3° from the normal to the ab plane, with a root mean square of 3.68.", "The resistivity times λ is 12.5 × 10⁻¹⁶ Ω m² at 3° from a, 13.0 along b and 15.8 at 3° from the normal to the ab plane, with a harmonic mean of 13.6.", "The mean plasma frequency is 2.94 eV for the majority spin and 2.21 eV for the minority spin, which add in squares. In these sums the two spins have 0.21 and 0.94 states per eV and atom, with root-mean-square velocities of 5.08 and 1.79 × 10⁵ m/s. With one relaxation time, the current's spin polarisation is 28%, in favour of the majority spin.", "The remaining notes are on the crystal's structure and ground state.", "The magnetic order is undecided, since the lowest states are too close to rank with confidence. DFT often gives a metal weak moments that the real one lacks, so this one's may not be real.", "The moments vanish in a run with spin–orbit coupling, so the magnetic order that is given may exist only without it."]}, "run_times": {"this_property": ["r²SCAN single point with band energies, 70 runs (10 atoms, 560 k-points, spin-polarised): from 25 s to 62 s (both of those: bands at 418 k-points) on 16 vCPUs, summing to 47 min.", "BoltzTraP2, band interpolation and Boltzmann transport, 4 runs (10 atoms): from 18 s (22 bands, 144 irreducible k-points) to 58 s (26 bands, 2,604 irreducible k-points) on 4 vCPUs (AMD EPYC), summing to 2.1 min.", "BoltzTraP2, band interpolation and Boltzmann transport, 2 runs (10 atoms, 26 bands): 2.5 min (7,112 irreducible k-points) and 13 min (15,156 irreducible k-points) on 32 vCPUs (Intel Xeon).", "Together these used 21 vCPU-hours."]}}